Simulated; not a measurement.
{"formula": "La5Ru3Al2", "space_group": "I2_13", "property": "dilute substitutional solute", "of": {"solute": "Cu"}, "method": {"name": "r²SCAN supercell, relaxed in a fixed cell and corrected for its strain", "program": "dft", "known_error": "In pure non-magnetic metals, plain r²SCAN missed 22 measured heats of solution by 0.13 eV on average and up to 0.5, 32 changes of volume by 0.6 Å³ and up to 3.8, with transition metals' the worst, and 18 bindings with a vacancy by 0.07 eV and up to 0.2, and all three heats at saturation were 0.3 to 0.7 eV too high; no compound was checked."}, "notes": ["One atom of Cu took the place of one of Al or Ru or La in a supercell of 60 atoms that repeats every 10.0 Å, and the atoms were relaxed in the fixed cell. Each of four unlike sites was calculated.", "An element's sites are numbered in the order in which the structure lists them."], "values": {"replaces": "Al", "heat_of_solution_from_its_element_eV": -0.08, "chemical_potential_of_the_replaced_atom_for_that_heat_from_its_element_eV": -1.09, "heat_of_solution_at_saturation_eV": 0.07, "change_of_volume_Å3_per_solute_atom": -6.9}, "structure": {"cell": {"a": 9.952}, "sites": [["La", "8a", 0.1049, 0.1049, 0.1049], ["La", "12b", 0.4405, 0, 0.25], ["Ru", "12b", 0.8655, 0, 0.25], ["Al", "8a", 0.2924, 0.2924, 0.2924]], "relaxed_in": "r²SCAN", "starting_structure": "a calculated one from the Materials Project"}, "ground_state": {"method": "r²SCAN", "program": "dft", "energy_above_hull_meV_per_atom": 0, "magnetic_order": "none"}, "notes_on_the_results": {"notes": ["Its heat of solution on Al is −0.08 eV, counted from fcc Cu (space group Fm-3m), so dissolving it gives off heat. That is for the growth of the host that favours the solute most, with a chemical potential, counted from the element at 0 K, of −1.09 eV for Al, in equilibrium with solid La₂Ru from OQMD and solid RuAl from the Materials Project. The heat would be −0.04 eV on Ru, 1.14 eV on La1 and 1.95 eV on La2, in the growth that favours each. So those differences needn't be site preferences. The Cu prefers the site of Al to that of Ru by 0.59 eV where the host is grown poorest in Al or La, and the site of Ru to that of Al by 0.21 eV where it is poorest in Ru. At saturation the heat on Al is 0.07 eV, with chemical potentials, counted from the elements at 0 K, of −0.14 eV for Cu and −1.09 eV for Al, in equilibrium with solid La₂Ru from OQMD, solid LaCu₂ from the Materials Project and solid Ru₅CuAl₆ from Alexandria. That heat depends on how stable solid La₂Ru and solid Ru₅CuAl₆ really are, for which only a predicted structure was used. The higher the heat at saturation, the less dissolves.", "With the Cu on Al, relaxing moves the nearest atoms: 3 Ru by 0.11 Å outwards. The Cu ends 0.06 Å off the site, and as nearest neighbours has 3 Ru at 2.74 Å and 4 La at 3.04 to 3.23 Å. By the cell's stress and the host's bulk modulus, each atom of Cu would shrink the crystal by 6.9 Å³, or 28% of a mean atom's volume. The Cu has next to no moment.", "On Ru the Cu would change the volume by +4.3 Å³, and has 2 Al at 2.60 Å and 4 La at 2.88 to 3.14 Å. On La1 it would change the volume by −14.3 Å³, ends 0.57 Å off the site, and has 3 Ru at 2.77 Å and 4 La at 3.19 to 3.30 Å. On La2 it would change the volume by −15.6 Å³, ends 0.90 Å off the site, and has 2 Al at 2.63 to 2.74 Å, 2 Ru at 2.70 to 2.84 Å and 1 La at 3.14 Å.", "No site between the atoms was calculated. Each cell was relaxed again after the Cu had been pushed 0.3 Å off its place, so that no symmetry could hold it. That lowered the cell's energy by 0.12 eV for the lone Cu on La2, and the results above are for that form. A lower form may still have been missed. Zero-point motion and the entropy of vibrations are left out."]}, "run_times": {"this_property": ["Choice of a supercell: 2 s on 16 vCPUs (AMD EPYC).", "r²SCAN single point, 12 runs: from 2.0 min to 11 min (both of those: 60 atoms, 15 k-points, spin-polarised) on 16 vCPUs, summing to 55 min.", "r²SCAN single point (60 atoms, 120 k-points, spin-polarised): 12 min on 32 vCPUs (AMD EPYC).", "r²SCAN relaxation in a fixed cell, 14 runs (60 atoms, 15 k-points): from 74 s (4 steps) to 10 min (spin-polarised, 5 steps) on 16 vCPUs (AMD EPYC), summing to 42 min.", "Together these used 32 vCPU-hours.", "Its runs, timed or not, include those on the perfect crystal, but not any shared ones behind its elements' energies and its competing phases."]}}